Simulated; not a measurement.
{"formula": "SnO2", "space_group": "P4_2/mnm", "property": "surface energy and band edges", "of": {"face": "(1 0 0)", "termination": "O, with Sn at 0.92 Å beneath it as cut"}, "method": {"name": "r²SCAN on a slab, with HSE06 for the band edges that are marked so", "program": "dft", "known_error": "In our tests on ten faces, ionisation energies were on average 0.4 eV off in HSE06 and 0.8 in r²SCAN, and up to 1.1 and 1.7 too low (MgO), and seven faces' affinities 0.3 and 0.4 eV off on average, and up to 0.9 and 1.2; the surface energy is untested."}, "notes": ["The cut breaks 13.1 Sn–O (2.06 Å) bonds per nm², for the two new faces together.", "The slab is bare and stoichiometric. A learned potential (PET-OMat) chose its cut and starting positions, from which r²SCAN relaxed it, with its middle held. A reconstruction may have been missed.", "The values leave out spin–orbit coupling.", "The remaining notes are on the crystal's structure and ground state.", "The gap of an oxide of Zn, Cd, In or tetravalent Sn in r²SCAN is often half the real one."], "values": {"surface_energy_J_per_m2": 1.46, "ionisation_energy_eV": 8.39, "electron_affinity_eV": 6.62, "ionisation_energy_hse06_eV": 9.31, "electron_affinity_hse06_eV": 6.47, "gap_at_face_eV": 1.77, "tensile_surface_stress_averaged_over_directions_N_per_m": 1.9, "outer_atoms_move_out_from_slab_middle_A": {"O": 0.14}}, "measured": ["Measured on SnO2 (rutile, P42/mnm): electron affinity 4.5 eV (approximate, from conduction band minimum versus vacuum).", "Measured on SnO2 (P42/mnm): electron affinity 4.9 eV.", "Measured on SnO2 (P42/mnm): ionisation energy 7.9 eV (valence band maximum relative to vacuum).", "Measured on SnO2 (rutile, P42/mnm): ionisation energy 8.5 eV."], "structure": {"cell": {"a": 4.76, "c": 3.201}, "sites": [["Sn", "2a", 0, 0, 0], ["O", "4f", 0.3059, 0.3059, 0]], "relaxed_in": "r²SCAN", "starting_structure": "a measured one from the Crystallography Open Database", "slab": {"atoms": 30, "thickness_A": 23.8, "surface_cell": {"a": 3.2, "b": 4.76, "gamma": 90.0}}}, "ground_state": {"method": "r²SCAN", "program": "dft", "energy_above_hull_meV_per_atom": 0, "magnetic_order": "none"}, "run_times": {"this_property": ["The learned potential PET-OMat, screening and relaxations of candidate slabs, 3 runs (at most 128 atoms): from 26 s (1 face) to 3.6 min (13 faces) on 16 vCPUs, summing to 5.1 min.", "r²SCAN relaxation in a fixed cell (30 atoms, 15 k-points, cell with vacuum, 4 steps): 5 s on one H100 GPU.", "r²SCAN relaxation in a fixed cell, 4 runs (cell with vacuum): from 25 s (30 atoms, 12 k-points, 3 steps) to 84 s (42 atoms, 12 k-points, 4 steps) on 16 vCPUs, summing to 4.3 min.", "r²SCAN relaxation in a fixed cell (18 atoms, 20 k-points, cell with vacuum, 4 steps): 45 s on 4 vCPUs (AMD EPYC).", "r²SCAN single point, 11 runs: from 3 s (6 atoms, 168 k-points) to 54 s (42 atoms, 21 k-points, cell with vacuum) on 4 vCPUs, summing to 4.2 min.", "r²SCAN single point (42 atoms, 20 k-points, cell with vacuum): 11 s on 16 vCPUs (AMD EPYC).", "r²SCAN single point with band energies, 3 runs (cell with vacuum): from 21 s (42 atoms, 21 k-points, bands at 28 k-points) to 66 s (30 atoms, 35 k-points, bands at 37 k-points) on 16 vCPUs, summing to 2.4 min.", "r²SCAN single point with band energies, 2 runs (6 atoms, bands at 1 k-point): 2 s (175 k-points) and 2 s (108 k-points) on 4 vCPUs (AMD EPYC).", "HSE06 single point, 4 runs: from 29 s (18 atoms, 12 k-points, cell with vacuum) to 2.6 min (30 atoms, 9 k-points, cell with vacuum) on 16 vCPUs, summing to 5.1 min.", "Together these used 4.9 vCPU-hours and 5 s of an H100.", "These runs were for 3 cuts of its faces together."]}}